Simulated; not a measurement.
{"formula": "BiTiAsO5", "space_group": "P-1", "property": "refractive index and optical absorption", "method": {"name": "r²SCAN+rVV10 by independent particles, moved to HSE06's gap, without excitons, local fields, phonons or spin–orbit coupling", "program": "dft", "known_error": "In our tests on 54 crystals with direct gaps over 1.2 eV, it missed the refractive index measured below the gap by 3% on average, while Abbe numbers were about a quarter too high, and absorption near the edge was often only half the measured."}, "notes": ["Local fields would lower the index and the absorption most for light polarised perpendicular to its layers. In our tests on four layered semiconductors, that index less the one within the layers was 0.2 to 0.6 too high, so a large birefringence may be half the real one, and a small one many times too small or of the wrong sign. If p, d or f levels of Bi form a band edge, spin–orbit coupling mixes them, which can brighten a weak or forbidden transition, though not one that parity forbids, and can shrink the spread between polarisations.", "The onsets share the error of HSE06's gap. In our tests on 25 oxides of early transition metals to which it gave 2 to 4 eV, HSE06 missed the measured gap, mostly an edge of absorption, by 0.4 eV on average, and was usually too wide.", "Coordinates of k are in the reciprocal axes of the conventional cell.", "The remaining notes are on the crystal's structure and ground state.", "Without spin–orbit coupling, a wide gap in r²SCAN+rVV10 of an oxide of Bi is typically within about 10% of the measured edge of absorption."], "caution": "Some of these results are doubtful; see the notes after them.", "values": {"refractive_index_at_long_wavelengths": 2.22, "electronic_permittivity": 4.93, "refractive_index_at_589_nm": 2.3, "refractive_index_at_589_nm_by_polarisation": {"at 20° from c": 2.21, "at 35° from b": 2.31, "at 49° from a": 2.38}, "birefringence_at_long_wavelengths": 0.15, "birefringence_at_589_nm": 0.166, "abbe_number": 20, "onset_of_direct_absorption_at_1_per_μm_eV": 3.82, "onset_above_band_gap_eV": 0.41, "onset_of_direct_absorption_at_10_per_μm_eV": 4.19, "direct_absorption_at_589_nm_per_μm": 0, "efficiency_of_an_ideal_solar_cell_0.5_μm_thick_by_direct_absorption_percent": 0.3}, "structure": {"cell": {"a": 5.085, "b": 6.708, "c": 7.444, "alpha": 69.3, "beta": 77.16, "gamma": 70.77}, "sites": [["Bi", "2i", 0.0667, 0.1798, 0.2544], ["Ti", "2i", 0.348, 0.1609, 0.6421], ["As", "2i", 0.3179, 0.6083, 0.1881], ["O", "2i", 0.0458, 0.8285, 0.2552], ["O", "2i", 0.2241, 0.3817, 0.3764], ["O", "2i", 0.2727, 0.949, 0.5059], ["O", "2i", 0.3967, 0.3892, 0.7142], ["O", "2i", 0.4817, 0.9325, 0.8399]], "relaxed_in": "r²SCAN+rVV10", "starting_structure": "a calculated one from the Open Quantum Materials Database"}, "ground_state": {"method": "r²SCAN+rVV10", "program": "dft", "energy_above_hull_meV_per_atom": 73, "magnetic_order": "none"}, "notes_on_the_results": {"notes": ["Every transition is moved up by 0.97 eV, which makes the least direct gap 3.72 eV, as in HSE06. The band gap in HSE06 is 3.40 eV, and without phonons nothing is absorbed between the two.", "The transition across r²SCAN+rVV10's least direct gap, at the zone-boundary point k = (0.5, 0, 0.5), is weak: its Kane energy 2|p|²/m is 0.08 eV, as a mean over polarisations. The first transition at that point whose mean Kane energy is 1 eV or more lies 1.80 eV higher.", "Some polarisation reaches 1 per μm at 3.74 eV, and at 3.95 eV all of them do, a spread of 0.20 eV. The first polarisation lies at 56° from c and the last at 41° from b, 85° apart.", "Up to 11 eV, the mean ε₂, smoothed by 0.1 eV, has peaks of 6.6 at 6.3 eV and 7.1 at 7.2 eV.", "Spin–orbit coupling, which is left out, narrows the least direct gap by 0.12 eV, and may move the onsets by as much.", "The remaining notes are on the crystal's structure and ground state.", "Started from a learned potential's guess instead, DFT relaxes the crystal into another form, with space group P-1 and 13.48 Å³ per atom, which is 25 meV per atom lower, and which the energy above the hull doesn't count."]}, "run_times": {"this_property": ["HSE06 single point with band energies (16 atoms, 48 k-points, bands at 7 k-points): 23 s on 16 vCPUs (AMD EPYC).", "r²SCAN+rVV10 single point with independent-particle optics (16 atoms, 90 k-points, 131 bands, k·p interpolation between the k-points): 31 s on 16 vCPUs (AMD EPYC).", "r²SCAN+rVV10 single point with independent-particle optics (16 atoms, 90 k-points, 1 k-point for the optics, 36 empty bands): 18 s on 16 vCPUs (AMD EPYC).", "Together these used 19 vCPU-minutes."]}}